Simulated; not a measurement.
{"formula": "C13H9BrOS", "space_group": "P2_1", "property": "band gap", "method": {"name": "HSE06, without phonons or spin–orbit coupling, but for the values that name the coupling", "program": "dft", "known_error": ""}, "notes": ["HSE06's band edges were sought on its k-mesh, at points where the ground state's bands lie at or near their edges, and where its own levels pointed to a narrower gap. So a place that symmetry doesn't fix is usually taken from those bands, and is only rough.", "Coordinates of k are in the reciprocal axes of the conventional cell."], "values": {"band_gap_eV": 2.93, "gap_type": "indirect", "valence_top_at": "near k = (0.49, 0.48, −0.38)", "conduction_bottom_at": "Γ", "least_direct_gap_eV": 3.25, "least_direct_gap_at": "near k = (0.5, 0.43, −0.5)", "band_gap_with_spin_orbit_eV": 2.93}, "structure": {"cell": {"a": 5.863, "b": 4.908, "c": 19.286, "beta": 94.36}, "sites": [["C", "2a", -0.0044, -0.0306, 0.0844], ["C", "2a", 0.0098, 0.0417, 0.378], ["C", "2a", 0.0519, 0.2768, 0.1832], ["C", "2a", 0.1268, 0.1602, 0.1224], ["C", "2a", 0.1604, 0.6946, 0.7949], ["C", "2a", 0.1418, 0.6295, 0.2745], ["C", "2a", 0.2124, 0.3923, 0.8918], ["C", "2a", 0.2001, 0.467, 0.2224], ["C", "2a", 0.2332, 1, 0.3626], ["C", "2a", 0.2919, 0.5013, 0.8317], ["C", "2a", 0.2806, 0.3569, 0.4418], ["C", "2a", 0.3133, 0.7994, 0.313], ["C", "2a", 0.3864, 0.1832, 0.3996], ["H", "2a", -0.0336, 0.6396, 0.2885], ["H", "2a", 0.0553, 0.8812, 0.0376], ["H", "2a", 0.1437, 0.4362, 0.642], ["H", "2a", 0.2219, 0.7775, 0.7476], ["H", "2a", 0.2904, 0.2213, 0.1048], ["H", "2a", 0.3547, 0.5183, 0.4742], ["H", "2a", 0.3765, 0.4761, 0.2085], ["H", "2a", 0.4515, 0.4328, 0.8131], ["H", "2a", 0.4331, 0.6889, 0.6077], ["O", "2a", 0.48, 0.2805, 0.6949], ["S", "2a", -0.0094, 0.3008, 0.4361], ["Br", "2a", 0.3903, 0.1263, 0.9428]], "relaxed_in": "r²SCAN+rVV10", "starting_structure": "a measured one from the Crystallography Open Database"}, "ground_state": {"method": "r²SCAN+rVV10", "program": "dft", "energy_above_hull_meV_per_atom": 230, "band_gap_eV": 2.28, "magnetic_order": "none"}, "notes_on_the_results": {"notes": ["Spin–orbit coupling doesn't change the gap in r²SCAN on this structure, and so is taken not to change HSE06's.", "The remaining notes are on the crystal's structure and ground state.", "Its volume ends 7% smaller than in the measured structure from which it began. The calculation leaves out thermal and zero-point expansion."]}, "run_times": {"this_property": ["HSE06 single point with band energies (50 atoms, 18 k-points, bands at 8 k-points): 61 s on 16 vCPUs (AMD EPYC).", "r²SCAN single point, 2 runs (50 atoms): 15 s (18 k-points) and 20 s (84 k-points) on 16 vCPUs (AMD EPYC).", "r²SCAN single point with band energies, 5 runs (50 atoms, 18 k-points): from 13 s (bands at 18 k-points) to 27 s (bands at 69 k-points) on 16 vCPUs (AMD EPYC), summing to 1.7 min.", "r²SCAN+SOC single point with band energies (50 atoms, 18 k-points, with a search for the band edges over many further k-points): 1.9 min on 16 vCPUs (AMD EPYC).", "Together these used 84 vCPU-minutes.", "Of these, the runs added for a study of the band edges with spin–orbit coupling (methods run: r²SCAN, r²SCAN+SOC) used 68 vCPU-minutes.", "A calculation may also rest on runs that weren't added for it."]}}